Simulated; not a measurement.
{"formula": "CaFeSi2O6", "space_group": "C2/c", "property": "the elastic constants, and the bulk, shear and Young's moduli", "method": {"name": "small strains, starting from the crystal as relaxed in LDA", "program": "our DFT code", "run_in": "LDA", "as_run": ["Our DFT code strained the relaxed crystal, in LDA."], "in_general": "The cell is strained slightly along each independent direction, its atoms are relaxed, and the elastic constants are read from the stresses, in the ground state's own method and magnetic order. The moduli are Hill's means for a dense polycrystal at 0 K. They say how a perfect crystal gives at first, and nothing of when it yields or breaks. Our DFT code, VASP or ABINIT gives the forces and stresses, and our own scripts fit the constants to them. Outside our DFT code they also relax the atoms, and they correct VASP's stress for its cutoff.", "caveats": ["The ground state's runs didn't search the filling of the open d or f shell, so a state of lower energy, perhaps with a gap, may have been missed."]}, "notes": ["Our DFT code strained the relaxed crystal, in LDA."], "caution": "Some of these results are doubtful; see the notes after them.", "values": {"bulk_modulus_in_GPa": null, "shear_modulus_in_GPa": null, "Young's_modulus_in_GPa": null}, "structure": {"cell": {"a": 9.822, "b": 8.688, "c": 5.116, "beta": 103.64}, "sites": [["Ca", "4e", 0, 0.1953, 0.25], ["Fe", "4e", 0, 0.5791, 0.25], ["Si", "8f", 0.2105, 0.0982, 0.7679], ["O", "8f", 0.1218, 0.4039, 0.1526], ["O", "8f", 0.1337, 0.2557, 0.6693], ["O", "8f", 0.1472, 0.0242, 0.0143]], "relaxed_in": "LDA", "starting_structure": "a measured one from the Crystallography Open Database"}, "notes_on_the_results": {"notes": ["Stiffness: no reliable result. A strained cell lies 1.5 meV per atom lower than it would if its stress were linear in the strain, so the stresses give no reliable elastic constants. That can happen where a strain lets an open shell's orbitals or spins settle into another state, or where the crystal is near an instability.", "A linear fit to the stresses all the same gives, in GPa, C₁₁ = 253, C₁₂ = 105, C₁₃ = 82.8, C₂₂ = 192, C₂₃ = 78.8, C₃₃ = 263, C₄₄ = 3.2, C₅₅ = 46.2, C₆₆ = 62.4, C₁₅ = 17.3, C₂₅ = 9.6, C₃₅ = 16.5, C₄₆ = −27.0 (atoms relaxed under strains of about 2%, x along a and y in the plane of a and b). By those the crystal would be mechanically unstable. These numbers may be far off, and don't count as results."]}, "run_times": {"this_calculation": ["Our DFT code, LDA relaxation in a fixed cell for the elastic constants, 9 runs (40 atoms, 270 k-points, spin-polarised): from 83 s (3 steps) to 17 min (11 steps) on 16 vCPUs, summing to 62 min.", "Our DFT code, LDA single point for the elastic constants (40 atoms, 270 k-points, spin-polarised): 39 s on 16 vCPUs (AMD EPYC).", "Together these used 17 vCPU-hours."]}}